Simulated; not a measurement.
{"material": "amorphous La₂O₃", "defect": "holes trapped by the film itself, singly and as a closed-shell pair", "method": "These results are calculated by density functional theory, in the hybrid HSE06 unless a key names another functional. The film is modelled by 6 periodic cells, with no surface, which were chosen from 9 for a low energy and a wide gap. First the learned potential PET-MAD-S 1.6 quenched them from the melt at about 400 K/ps, with springs to keep hot anions from pairing. r²SCAN then aged each by keeping whichever of over 100 local disturbances lowered it, and r²SCAN+rVV10 relaxed it to zero stress. Plain r²SCAN then relaxed its atoms once more. Each site is one cell, with the deepest trap that was found in it at each charge. A pair can lie elsewhere than a single carrier, or switch several bonds, so U needn't be one trap's. Our plane-wave PAW DFT code relaxed each charge at fixed volume and spin, first in r²SCAN (500 eV) from distorted starts and from the neighbouring charges' structures, and then in HSE06 (450 eV) from the best of those, at Γ. Spin–orbit coupling and zero-point motion are left out. Charged cells have Kumagai and Oba's correction, and vertical levels that of Gake et al., both in our own code, with the film's dielectric constants from perturbation theory in r²SCAN, at Γ in one to three of its cells.", "known_error": "In our tests, mostly on vacancies, H and main-group guests in oxides and nitrides, a site's thermodynamic level in HSE06 moved by 0.05 eV in VASP at the same structures (root mean square), by 0.2 in a cell four times as large, and by 0.2 with 60% more starts, which moved a mean of six sites by 0.1. Most hardly moved, and a few by 1 eV or more. Those starts moved HSE06's vertical levels by 0.4 eV, and formation energies in both HSE06 and r²SCAN by 0.2, apart from two sites in Si₃N₄. Where we compared them, HSE06's gaps of such cells lay from about 1.5 eV under measured ones (SiO₂ and AlN) to about 1 over (Nb₂O₅), so whether a level near an edge is in a real film's gap isn't settled.", "check_against_measurements": "In HSE06, eleven vertical levels in amorphous oxides were 0.9 eV from measured absorption, photoemission and detrapping energies (root mean square), which misses our bar of 0.6, though an absorption also has the attraction that these leave out. The error in a change was 1.2 eV, against 2.1 for predicting none. HSE06's thermodynamic levels in two silicate glasses failed against redox potentials in melts: under 80% of pairs were in order, and changes were worse than predicting none. A melt compensates each charge and these cells don't, and the errors follow the defect's charge, by about 1 eV for each unit.", "definitions": "A level is the Fermi level at which two relaxed charges are equal in energy, whatever barrier lies between them. A vertical level keeps the atoms of its first charge, and has no attraction between electron and hole. Each method's edges are its own highest filled and lowest empty levels of the same cell with nothing added. They can be tail states, and they and the film's own traps can lie on the miscoordinated atoms that a fast quench leaves. U is the level at which a charge gains an electron less that at which it loses one. A carrier counts as spread if under about half of it lies in a sphere of 15 atoms' volume. So small a cell can't hold a shallow, hydrogen-like state. A state with no unpaired electron is spin-restricted. Each method has its own state of each charge, which is the lowest that it found, except that one with a spread carrier has to be 0.7 eV lower to count. Charges that weren't tried can be lower, as the film itself can trap further carriers. A bond is any contact within 0.45 Å of the covalent radii's sum that no third atom bridges at over 80°. An atom's spin or share is that in its Voronoi cell.", "charges_tried": ["+2", "+1", "0"], "site": "2 of 6", "the_host_cells_atoms_by_number_of_bonds_in_r2scan": {"La": {"5": 3, "6": 22, "7": 17}, "O": {"3": 2, "4": 45, "5": 16}}, "structure_before_relaxing_made_from_the_r2scan_host": {"lattice_angstrom": [[12.335, 0.01, 0.877], [-0.002, 11.913, -0.196], [0.878, -0.191, 12.396]], "positions_angstrom": {"La1": [11.72, 5.11, 2.46], "La2": [-0.55, 11.29, 6.89], "La3": [0.9, 1.71, 1.1], "La4": [11.91, 8.24, 10.0], "La5": [2.47, 1.95, 6.88], "La6": [9.35, 4.81, 5.57], "La7": [5.28, 7.83, 4.28], "La8": [2.35, 6.82, 10.93], "La9": [1.89, 8.21, 2.51], "La10": [5.73, 7.85, 12.79], "La11": [8.53, 6.84, 8.87], "La12": [2.26, 8.27, 6.53], "La13": [7.99, 1.18, 5.45], "La14": [11.58, 1.24, 11.37], "La15": [8.39, 9.95, 6.96], "La16": [6.01, 4.24, 5.28], "La17": [12.45, 4.73, 8.74], "La18": [10.78, 10.87, 4.15], "La19": [6.68, 4.96, 1.93], "La20": [8.9, 7.6, 3.57], "La21": [12.09, 2.6, 5.4], "La22": [7.6, 1.67, 12.26], "La23": [9.28, 2.29, 2.24], "La24": [8.81, 10.61, 10.52], "La25": [4.78, 1.64, 3.23], "La26": [5.71, 0.94, 9.25], "La27": [4.99, 11.0, 5.89], "La28": [4.18, 5.23, 8.03], "La29": [11.47, 10.15, 0.89], "La30": [1.86, 11.37, 3.78], "La31": [7.36, 10.86, 2.18], "La32": [6.46, 4.61, 10.71], "La33": [4.02, 11.33, 0.02], "La34": [5.31, 8.68, 8.92], "La35": [8.42, 8.11, 0.33], "La36": [2.36, 10.85, 9.66], "La37": [3.16, 4.82, 1.18], "La38": [2.68, 2.66, 10.33], "La39": [10.42, 4.86, 11.69], "La40": [9.26, 2.66, 8.71], "La41": [11.43, 7.8, 6.16], "La42": [2.6, 4.99, 4.57], "O43": [13.7, 0.99, 9.83], "O44": [10.68, 9.62, 11.58], "O45": [9.04, 0.3, 3.48], "O46": [5.75, 0.48, 1.49], "O47": [4.12, 3.51, 6.28], "O48": [9.9, 0.02, 6.37], "O49": [3.83, 12.54, 10.68], "O50": [4.22, 10.81, 8.15], "O51": [10.41, 9.34, 8.23], "O52": [6.82, 8.51, 2.63], "O53": [7.16, 2.91, 3.63], "O54": [9.44, 6.22, 1.58], "O55": [1.07, 9.84, 7.94], "O56": [4.53, 5.93, 11.65], "O57": [6.68, -0.18, 10.95], "O58": [13.6, 3.72, 6.82], "O59": [6.92, 11.98, 7.09], "O60": [12.28, 0.83, 3.84], "O61": [8.77, 4.7, 9.81], "O62": [4.46, 9.42, 14.0], "O63": [2.85, 0.79, 2.04], "O64": [1.49, 7.08, 4.57], "O65": [8.97, 3.46, 13.06], "O66": [13.6, 8.9, 11.7], "O67": [9.36, 6.72, 6.78], "O68": [0.82, 0.82, 5.74], "O69": [2.44, 3.52, 12.39], "O70": [7.61, 9.08, 9.07], "O71": [3.99, 6.8, 2.36], "O72": [4.2, 6.32, 5.82], "O73": [7.81, 3.28, 6.62], "O74": [9.55, 9.46, 2.18], "O75": [2.21, 4.11, 8.59], "O76": [9.97, 7.04, 10.69], "O77": [10.15, 0.45, 9.63], "O78": [0.04, 12.14, -0.8], "O79": [4.74, 3.26, 9.47], "O80": [6.17, 6.3, 8.95], "O81": [8.75, 0.69, 0.34], "O82": [6.63, 6.41, 0.06], "O83": [4.5, 4.07, 3.35], "O84": [7.11, 6.02, 4.21], "O85": [11.06, 3.02, 0.91], "O86": [7.36, 2.37, 10.06], "O87": [0.24, 6.95, 7.19], "O88": [5.2, 3.7, 0.49], "O89": [6.73, 9.67, 0.01], "O90": [1.15, 6.62, 0.94], "O91": [3.41, 9.48, 4.81], "O92": [10.41, 3.51, 3.92], "O93": [3.61, 9.33, -1.38], "O94": [6.29, -0.03, 4.3], "O95": [11.18, 3.22, 10.17], "O96": [3.25, 7.37, 8.6], "O97": [12.62, 5.98, 11.01], "O98": [12.51, -1.95, 6.03], "O99": [9.59, 9.13, 5.15], "O100": [1.11, 3.88, 2.87], "O101": [6.24, 9.04, 6.2], "O102": [10.73, 3.74, 7.1], "O103": [12.7, 9.93, 2.89], "O104": [10.87, 6.38, 4.28], "O105": [3.54, 0.73, 5.07]}}, "gap_in_hse06_ev": 4.82, "gap_in_r2scan_ev": 3.8, "levels": [{"charges": "+2/+1", "above_valence_edge_in_hse06_ev": 1.89, "below_conduction_edge_in_hse06_ev": 2.94, "above_valence_edge_in_r2scan_ev": 1.08}, {"charges": "+1/0", "above_valence_edge_in_hse06_ev": 0.92, "below_conduction_edge_in_hse06_ev": 3.9, "above_valence_edge_in_r2scan_ev": 0.28}, {"charges": "+2/0", "above_valence_edge_in_hse06_ev": 1.41, "below_conduction_edge_in_hse06_ev": 3.42, "above_valence_edge_in_r2scan_ev": 0.68}], "vertical_levels": [{"from_charge": "+1", "to_charge": "0", "above_valence_edge_in_hse06_ev": 2.58, "below_conduction_edge_in_hse06_ev": 2.25}], "u_by_charge_in_hse06_ev": {"+1": -0.96}, "states_in_hse06": [{"charge": "+2", "unpaired_electrons": 0, "carriers": "bound", "lowest_of_the_charges_tried_at_fermi_levels": "below 1.41 eV", "correction_included_in_hse06_ev": 0.22, "new_bonds_between_anions": ["O75–O97 at 1.46 Å"], "trapped_pairs": [{"what": "two holes, in a new bond", "mainly_on": [{"atom": "O75", "bonds": "O at 1.46, La at 2.55, La at 2.55 Å"}, {"atom": "O97", "bonds": "O at 1.46, La at 2.59, La at 2.66, La at 2.96 Å"}]}], "other_minima": [{"uncorrected_energy_over_this_in_hse06_ev": 0.34, "unpaired_electrons": 0}], "unpaired_electrons_tried_in_either_method": [0], "starts": {"HSE06": 2, "r²SCAN": 26}, "largest_force_ev_per_angstrom": 0.033, "relaxed_positions_of_atoms_that_moved_over_0.15_angstrom": {"La2": [-0.59, 11.31, 6.74], "La3": [0.98, 1.49, 1.03], "La4": [11.99, 8.35, 9.84], "La8": [2.7, 7.13, 10.96], "La10": [5.87, 7.81, 12.93], "La17": [12.06, 4.84, 8.48], "La19": [6.52, 4.9, 2.03], "La28": [4.16, 5.46, 8.09], "La34": [5.45, 8.82, 8.97], "La35": [8.54, 8.04, 0.19], "La36": [2.32, 11.0, 9.61], "La38": [2.58, 2.84, 10.41], "La39": [10.29, 4.68, 11.78], "O43": [13.81, 1.24, 9.85], "O47": [4.0, 3.7, 6.43], "O48": [9.85, -0.13, 6.27], "O49": [3.69, 12.63, 10.84], "O50": [4.26, 10.95, 8.22], "O51": [10.53, 9.25, 8.05], "O54": [9.72, 6.28, 1.45], "O55": [1.07, 10.01, 7.87], "O58": [13.53, 3.79, 6.99], "O65": [8.84, 3.44, 13.18], "O67": [10.12, 6.14, 7.28], "O69": [2.37, 3.38, 12.57], "O70": [7.79, 9.06, 9.09], "O75": [1.95, 5.05, 9.31], "O76": [10.29, 6.82, 10.61], "O78": [-0.09, 12.14, -0.87], "O79": [4.51, 3.39, 9.44], "O81": [8.7, 0.78, 0.17], "O84": [7.19, 5.97, 4.33], "O85": [10.85, 3.17, 0.69], "O87": [0.47, 7.03, 7.14], "O93": [3.61, 9.18, -1.31], "O95": [11.09, 3.28, 10.05], "O96": [3.42, 7.63, 8.6], "O97": [13.13, 5.77, 10.74], "O99": [9.55, 8.96, 5.15], "O100": [1.14, 4.03, 3.01], "O102": [10.67, 3.38, 6.98]}}, {"charge": "+1", "unpaired_electrons": 1, "carriers": "bound", "correction_included_in_hse06_ev": 0.05, "atoms_with_most_spin": [{"atom": "O97", "spin": 0.9, "bonds": "La at 2.71, La at 2.73, La at 2.77, La at 2.82 Å"}], "other_minima": [{"uncorrected_energy_over_this_in_hse06_ev": 0.15, "unpaired_electrons": 1}, {"uncorrected_energy_over_this_in_hse06_ev": 0.39, "unpaired_electrons": 1}], "unpaired_electrons_tried_in_either_method": [1], "starts": {"HSE06": 6, "r²SCAN": 8}, "largest_force_ev_per_angstrom": 0.024, "relaxed_positions_of_atoms_that_moved_over_0.15_angstrom": {"La4": [11.97, 8.35, 9.89], "La8": [2.69, 7.19, 11.0], "La10": [5.87, 7.83, 12.89], "La19": [6.54, 4.92, 1.98], "La35": [8.54, 8.07, 0.24], "La39": [10.34, 4.72, 11.78], "O54": [9.67, 6.28, 1.5], "O67": [9.59, 6.54, 6.97], "O75": [2.12, 4.26, 8.66], "O76": [10.24, 6.89, 10.67], "O85": [10.89, 3.18, 0.79], "O93": [3.57, 9.17, -1.36]}}, {"charge": "0", "unpaired_electrons": 0, "lowest_of_the_charges_tried_at_fermi_levels": "above 1.41 eV", "unpaired_electrons_tried_in_either_method": [0], "starts": {"HSE06": 2, "r²SCAN": 4}, "largest_force_ev_per_angstrom": 0.019}]}